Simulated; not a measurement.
{"formula": "ZrS3", "space_group": "P2_1/m", "property": "point defect", "of": {"defect": "As on S's site", "site": ["S", "2e", 0.0274, 0.25, 0.8285]}, "method": {"name": "r²SCAN+rVV10 supercell at one k-point, searched from several starting structures in PBEsol, corrected for its size, and set against HSE06's band edges", "program": "VASP 6.6.1, with our DFT code for the band edges and the permittivity, and pydefect 0.10.1 for the correction", "known_error": "Twenty-four acceptors' levels were 0.26 eV from measured ones on average, and mostly too deep; formation energies were 0.5 eV off for Schottky and Frenkel pairs, nearly all in halides, and a like calculation of neutral oxygen vacancies was 0.8 eV off."}, "notes": ["Charges from +3 to −1 were calculated, in a supercell of 48 atoms whose images lie 9.8 Å apart. There, at one mean-value k-point, away from Γ, VASP relaxed 17 defect structures with PBEsol, and then, with r²SCAN+rVV10, the best at each charge that the defect held. A relaxation stops, often at its first step in the second functional, once it is predicted to gain under 4 meV more in the first or 8 meV in the second, and that gain is counted. One that runs out of steps may have up to 50 meV left. The size correction (after Kumagai and Oba) uses a static permittivity of 6.0 to 15.4 by axis. Of three sites it is on the one that is lowest at a charge of −1, by 0.02 and 0.82 eV in PBEsol. Its other charges were started only there, and on another site its levels may differ.", "The remaining notes are on the crystal's structure and ground state.", "The gap in r²SCAN+rVV10 is typically 20 to 30% too narrow, by our tests."], "caution": "Some of these results are doubtful; see the notes after them.", "structure": {"cell": {"a": 5.147, "b": 3.637, "c": 9.014, "beta": 97.38}, "sites": [["Zr", "2e", 0.2153, 0.25, 0.3453], ["S", "2e", 0.0274, 0.25, 0.8285], ["S", "2e", 0.626, 0.25, 0.8317], ["S", "2e", 0.7375, 0.25, 0.4456]], "relaxed_in": "r²SCAN+rVV10", "starting_structure": "a calculated one from the Materials Project"}, "values": {"host_band_gap_eV": 1.98, "stable_charges": [3, 2, 1, 0, -1], "transition_levels": [{"charges": "+3/+2", "above_valence_band_eV": 0.04, "below_conduction_band_eV": 1.95}, {"charges": "+2/+1", "above_valence_band_eV": 0.49, "below_conduction_band_eV": 1.49}, {"charges": "+1/0", "above_valence_band_eV": 1.02, "below_conduction_band_eV": 0.96}, {"charges": "0/-1", "above_valence_band_eV": 1.32, "below_conduction_band_eV": 0.66}], "formation_energy_with_fermi_level_at_valence_band_top_eV": {"+3": -0.12, "+2": -0.08, "+1": 0.41, "0": 1.43, "-1": 2.75}, "formation_energy_with_fermi_level_in_mid_gap_eV": 1.4, "growth_for_these_energies": {"favours_the_defect": "most", "chemical_potentials_from_elements_at_0_K_eV": {"As": 0.0, "S": -0.37}, "in_equilibrium_with": ["elemental As", "solid ZrS₂ from the Materials Project"]}, "unpaired_electrons": {"+3": 0, "+2": 1, "+1": 0, "0": 1, "-1": 0}, "capture_of_a_carrier": {"charge_before": -1, "captures": "hole", "zero_phonon_line_eV": 1.32, "relaxation_energy_eV": 0.27, "mean_phonon_energy_meV": 32, "huang_rhys_factor": 8.4, "classical_barrier_to_nonradiative_capture_eV": 1.04, "emission_peak_if_radiative_eV": 1.05, "emission_width_at_300_K_eV": 0.29}}, "ground_state": {"method": "r²SCAN+rVV10", "program": "our DFT code", "energy_above_hull_meV_per_atom": 0, "magnetic_order": "none"}, "notes_on_the_results": {"notes": ["Aligned by the mean electrostatic potential, HSE06's valence-band top lies 0.35 eV below r²SCAN+rVV10's, and its conduction-band bottom 0.19 eV above r²SCAN+rVV10's, whose gap is 1.44 eV with the supercell's settings. Unless it is said below, a deep level stays put while those edges move, so its depth changes by that edge's shift.", "At a charge of −1, it has 1 S at 2.25 Å and 2 Zr at 2.66 Å, where S had 1 S at 2.07 Å and 2 Zr at 2.61 Å. At a charge of 0, with one unpaired electron and 48% of the atoms' spin on one As, it has 1 S at 2.20 Å, where S had 1 S at 2.07 Å. At a charge of +1, it has 2 S at 2.21 to 2.39 Å, where S had 1 S at 2.07 Å, and lies 0.9 Å off the site. At a charge of +2, with one unpaired electron and 47% of the atoms' spin on one As, it has 2 S at 2.18 to 2.31 Å, where S had 1 S at 2.07 Å, and lies 0.9 Å off the site. At a charge of +3, it has 4 S at 2.25 to 2.64 Å, where S had 1 S at 2.07 Å, and lies 1.9 Å off the site, and one S atom has moved 1.3 Å towards the defect's site.", "At a charge of −1 the defect can capture a hole from the valence-band top, which frees 1.32 eV. The atoms then move, by 1.7 amu^½ Å in mass-weighted distance, and give 0.27 eV to phonons, so the emission peaks at 1.05 eV. Of that relaxation, 0.08 eV is the correction for the cell's size, mostly for the ions' polarisation beyond it. The motion and its forces are only those within the cell. By the forces that set off that motion, the phonons' mean energy is 32 meV, and so the Huang–Rhys factor is 8.4. That makes the band 0.22 eV wide at half its height in the cold, and 0.29 eV at 300 K. The two states' parabolas cross 1.0 eV up, which is the classical barrier to capture without light. Any error in HSE06's gap passes into these energies. Stiff modes rule the phonons' mean energy, so the Huang–Rhys factor is a lower bound. In our tests in GaN, this method's emission peaks were 0.15 to 0.9 eV too low.", "That near the valence-band top, and at so high a charge, (+3/+2) may not lie in the gap at all, given the error of the correction for the cell's size.", "With the Fermi level less than 0.04 eV above the valence-band top its energy is below zero, so it would form until it had pushed the Fermi level back.", "The level (+3/+2) lies inside r²SCAN's own valence band, and would leave the gap if it moved with that edge to HSE06's. Only the nearest neighbours are listed, so longer bonds may be left out."]}, "run_times": {"this_property": ["Our DFT code, r²SCAN single point, 2 runs (8 atoms): 8 s (60 k-points) and 21 s (210 k-points) on 4 vCPUs (Intel Xeon).", "Our DFT code, r²SCAN single point with band energies, 4 runs (8 atoms): from 9 s (60 k-points, bands at 125 k-points) to 20 s (120 k-points, bands at 4 k-points) on 4 vCPUs (Intel Xeon), summing to 58 s.", "Our DFT code, HSE06 single point with band energies (8 atoms, 96 k-points, bands at 3 k-points): 46 s on 16 vCPUs (AMD EPYC).", "Our DFT code, r²SCAN DFPT Γ-point phonons, permittivity and Born charges with their ground state (8 atoms, 96 k-points, 96-point k-mesh for the density and further k-points of its own for the field's response): 16 s on 16 vCPUs (AMD EPYC).", "pydefect, finite-size charge corrections, 19 runs: 2 to 3 s each on 4 vCPUs, summing to 39 s.", "Its runs, timed or not, include those on the perfect crystal, and any on an element, but not those behind its hull of competing phases."]}}